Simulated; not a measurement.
{"formula": "C9H14N2O2S2", "space_group": "P-1", "property": "electric field gradients and quadrupole couplings", "method": {"name": "r²SCAN+rVV10", "program": "dft", "known_error": "In our tests on 74 crystals, 83 quadrupole couplings of various elements lay typically 10% from the measured ones, and within 25% four times in five, though small ones can be far off."}, "notes": ["The gradients are for atoms at rest. Vzz is the tensor's principal value of largest size. A coupling is the size of eQVzz/h, for the isotope's tabulated quadrupole moment Q (Stone, IAEA, INDC(NDS)-0833, 2021). A site's number counts its element's sites in the structure's order.", "Our tests had no ²H, and no ¹⁴N in a molecule. Where water or a CH₃, NH₃ or NH₄ group turns, a measured coupling is an average, and can be far smaller.", "The remaining notes are on the crystal's structure and ground state.", "In a crystal of molecules, the gap in r²SCAN+rVV10 was typically 35 to 45% narrower than by G₀W₀ in our tests."], "caution": "Some of these results are doubtful; see the notes after them.", "structure": {"cell": {"a": 6.455, "b": 7.035, "c": 12.569, "alpha": 101.91, "beta": 92.58, "gamma": 92.24}, "sites": [["C", "2i", 0.026, 0.4786, 0.2], ["C", "2i", 0.2828, 0.814, 0.649], ["C", "2i", 0.289, 0.9766, 0.7498], ["C", "2i", 0.2982, 0.2915, 0.2416], ["C", "2i", 0.3612, 0.1181, 0.2913], ["C", "2i", 0.377, 0.7138, 0.4263], ["C", "2i", 0.4123, 0.8802, 0.1238], ["C", "2i", 0.4346, 0.243, 0.9404], ["C", "2i", 0.4478, 0.2338, 0.4889], ["H", "2i", 0.0619, 0.4456, 0.1145], ["H", "2i", 0.0981, 0.6193, 0.2397], ["H", "2i", 0.141, 0.5236, 0.7917], ["H", "2i", 0.1722, 0.8393, 0.5864], ["H", "2i", 0.2001, 0.9373, 0.8145], ["H", "2i", 0.2307, 0.1098, 0.73], ["H", "2i", 0.2453, 0.6718, 0.667], ["H", "2i", 0.2236, 0.0405, 0.3115], ["H", "2i", 0.2743, 0.8353, 0.4307], ["H", "2i", 0.2816, 0.5901, 0.4406], ["H", "2i", 0.3124, 0.1516, 0.9653], ["H", "2i", 0.3601, 0.3348, 0.891], ["H", "2i", 0.4385, 0.6774, 0.3461], ["H", "2i", 0.4887, 0.6669, 0.9871], ["O", "2i", 0.0999, 0.3281, 0.2529], ["O", "2i", 0.4221, 0.3835, 0.2004], ["N", "2i", 0.496, 0.8177, 0.6138], ["N", "2i", 0.4892, -0.006, 0.2169], ["S", "2i", 0.163, 0.8799, 0.0824], ["S", "2i", 0.2002, 0.24, 0.5225]], "relaxed_in": "r²SCAN+rVV10", "starting_structure": "a measured one from the Crystallography Open Database"}, "values": {"sites": {"C1": {"Vzz_1e21_V_per_m2": 5.23, "asymmetry": 0.05}, "C2": {"Vzz_1e21_V_per_m2": 3.69, "asymmetry": 0.37}, "C3": {"Vzz_1e21_V_per_m2": 3.52, "asymmetry": 0.32}, "C4": {"Vzz_1e21_V_per_m2": 3.23, "asymmetry": 0.9}, "C5": {"Vzz_1e21_V_per_m2": -2.73, "asymmetry": 0.88}, "C6": {"Vzz_1e21_V_per_m2": 1.31, "asymmetry": 0.59}, "C7": {"Vzz_1e21_V_per_m2": 3.56, "asymmetry": 0.7}, "C8": {"Vzz_1e21_V_per_m2": 1.29, "asymmetry": 0.69}, "C9": {"Vzz_1e21_V_per_m2": 3.45, "asymmetry": 0.71}, "H1": {"Vzz_1e21_V_per_m2": 2.73, "asymmetry": 0.1, "isotope": "2H", "quadrupole_coupling_size_MHz": 0.189, "highest_NQR_line_MHz": 0.146}, "H2": {"Vzz_1e21_V_per_m2": 2.78, "asymmetry": 0.1, "isotope": "2H", "quadrupole_coupling_size_MHz": 0.192, "highest_NQR_line_MHz": 0.149}, "H3": {"Vzz_1e21_V_per_m2": 2.76, "asymmetry": 0.11, "isotope": "2H", "quadrupole_coupling_size_MHz": 0.191, "highest_NQR_line_MHz": 0.148}, "H4": {"Vzz_1e21_V_per_m2": 2.71, "asymmetry": 0.07, "isotope": "2H", "quadrupole_coupling_size_MHz": 0.187, "highest_NQR_line_MHz": 0.144}, "H5": {"Vzz_1e21_V_per_m2": 2.65, "asymmetry": 0.05, "isotope": "2H", "quadrupole_coupling_size_MHz": 0.183, "highest_NQR_line_MHz": 0.14}, "H6": {"Vzz_1e21_V_per_m2": 2.62, "asymmetry": 0.07, "isotope": "2H", "quadrupole_coupling_size_MHz": 0.181, "highest_NQR_line_MHz": 0.139}, "H7": {"Vzz_1e21_V_per_m2": 2.7, "asymmetry": 0.06, "isotope": "2H", "quadrupole_coupling_size_MHz": 0.186, "highest_NQR_line_MHz": 0.143}, "H8": {"Vzz_1e21_V_per_m2": 2.62, "asymmetry": 0.02, "isotope": "2H", "quadrupole_coupling_size_MHz": 0.181, "highest_NQR_line_MHz": 0.137}, "H9": {"Vzz_1e21_V_per_m2": 2.69, "asymmetry": 0.03, "isotope": "2H", "quadrupole_coupling_size_MHz": 0.186, "highest_NQR_line_MHz": 0.141}, "H10": {"Vzz_1e21_V_per_m2": 2.65, "asymmetry": 0.03, "isotope": "2H", "quadrupole_coupling_size_MHz": 0.183, "highest_NQR_line_MHz": 0.139}, "H11": {"Vzz_1e21_V_per_m2": 2.68, "asymmetry": 0.04, "isotope": "2H", "quadrupole_coupling_size_MHz": 0.185, "highest_NQR_line_MHz": 0.14}, "H12": {"Vzz_1e21_V_per_m2": 2.78, "asymmetry": 0.05, "isotope": "2H", "quadrupole_coupling_size_MHz": 0.192, "highest_NQR_line_MHz": 0.146}, "H13": {"Vzz_1e21_V_per_m2": 2.79, "asymmetry": 0.04, "isotope": "2H", "quadrupole_coupling_size_MHz": 0.193, "highest_NQR_line_MHz": 0.146}, "H14": {"Vzz_1e21_V_per_m2": 2.85, "asymmetry": 0.04, "isotope": "2H", "quadrupole_coupling_size_MHz": 0.197, "highest_NQR_line_MHz": 0.15}, "O1": {"Vzz_1e21_V_per_m2": 15.3, "asymmetry": 0.35, "isotope": "17O", "quadrupole_coupling_size_MHz": 9.48, "highest_NQR_line_MHz": 2.78}, "O2": {"Vzz_1e21_V_per_m2": -14.4, "asymmetry": 0.04, "isotope": "17O", "quadrupole_coupling_size_MHz": 8.89, "highest_NQR_line_MHz": 2.67}, "N1": {"Vzz_1e21_V_per_m2": -7.7, "asymmetry": 0.17, "Vzz_axis": "at 88° to its shortest bond (to C)", "isotope": "14N", "quadrupole_coupling_size_MHz": 3.81, "highest_NQR_line_MHz": 3.01}, "N2": {"Vzz_1e21_V_per_m2": -8.39, "asymmetry": 0.22, "Vzz_axis": "at 87° to its shortest bond (to C)", "isotope": "14N", "quadrupole_coupling_size_MHz": 4.15, "highest_NQR_line_MHz": 3.34}, "S1": {"Vzz_1e21_V_per_m2": -19.9, "asymmetry": 0.79, "isotope": "33S", "quadrupole_coupling_size_MHz": 33.4, "highest_NQR_line_MHz": 18.3}, "S2": {"Vzz_1e21_V_per_m2": -20.5, "asymmetry": 0.78, "isotope": "33S", "quadrupole_coupling_size_MHz": 34.3, "highest_NQR_line_MHz": 18.8}}}, "ground_state": {"method": "r²SCAN+rVV10", "program": "dft", "energy_above_hull_meV_per_atom": 191, "magnetic_order": "none"}, "notes_on_the_results": {"notes": ["By Löwdin's projections, N1's p orbital along the axis of Vzz holds 1.53 electrons, and the two across it 1.17 each on average; N2's p orbital along the axis of Vzz holds 1.55 electrons, and the two across it 1.17 each on average. These counts move charge from anions to cations, so they compare only between sites with like neighbours, and to about 0.03 electron. In our tests such counts followed large changes of a gradient, but not always those of about 10%.", "Where the asymmetry is near 1, Vzz's sign and axis say little."]}, "run_times": {"this_property": ["r²SCAN+rVV10 single point with electric field gradients (58 atoms, 72 k-points): 18 s on 16 vCPUs (AMD EPYC).", "r²SCAN+rVV10 single point (58 atoms, 72 k-points): 32 s on 16 vCPUs (AMD EPYC).", "Together these used 13 vCPU-minutes."]}}